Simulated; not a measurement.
{"formula": "Sb16Se3", "space_group": "R-3m", "property": "vacancy", "of": {"defect": "Sb vacancy", "site": ["Sb", "6c", 0, 0, 0.3173], "charge": 0}, "method": {"name": "r²SCAN+rVV10 supercell, relaxed in a fixed cell", "program": "dft", "known_error": "In 25 pure metals the vacancy's energy was 0.3 eV from the measured one on average and up to 1.1 eV off; no alloy or metallic compound was checked, and of magnetic compounds only two oxides, whose O vacancies were 0.3 and 0.9 eV too high."}, "notes": ["It is in a supercell of 76 atoms that repeats every 8.5 Å.", "Its cell was run without spin, so no moment was looked for.", "An element's sites are numbered in the order in which the structure lists them.", "The values leave out spin–orbit coupling."], "caution": "Some of these results are doubtful; see the notes after them.", "structure": {"cell": {"a": 4.266, "c": 107.559}, "sites": [["Sb", "6c", 0, 0, 0.0515], ["Sb", "6c", 0, 0, 0.1021], ["Sb", "6c", 0, 0, 0.1595], ["Sb", "6c", 0, 0, 0.2096], ["Sb", "6c", 0, 0, 0.2675], ["Sb", "6c", 0, 0, 0.3173], ["Sb", "6c", 0, 0, 0.4211], ["Sb", "6c", 0, 0, 0.4713], ["Se", "3a", 0, 0, 0], ["Se", "6c", 0, 0, 0.3628]], "relaxed_in": "r²SCAN+rVV10", "starting_structure": "a guess, made by putting other elements into another crystal's structure, and relaxing or resizing it with learned potentials"}, "values": {"formation_energy_with_its_atom_put_in_its_element_eV": 0.17, "the_same_with_no_atom_moved_eV": 0.75, "element_as": "rhombohedral Sb (space group R-3m)", "change_of_net_moment_muB": null}, "ground_state": {"method": "r²SCAN+rVV10", "program": "dft", "energy_above_hull_meV_per_atom": 13, "magnetic_order": "none"}, "notes_on_the_results": {"notes": ["Of the sites that DFT relaxed, the cheapest is Sb6.", "Relaxing moves the nearest atoms: 6 Se by 0.10 Å outwards.", "A learned potential (PET-OMat) gave DFT its first guesses, and found no other low minimum by pushing the atoms around this vacancy. Also relaxed: Sb1, 1.13 eV higher (its largest move is Sb's 0.48 Å); Sb4, 1.15 eV higher (its largest move is Sb's 0.53 Å); Sb3, 1.15 eV higher (its largest move is Sb's 0.51 Å); Sb7, 1.18 eV higher; Sb8, 1.21 eV higher. That comparison is only on the relaxation's coarser k-points. Further sites were relaxed only with that potential, which puts Sb2 and Sb5 higher, though it can misrank them.", "The crystal lies above a mixture that has elemental Sb, so Sb's chemical potential in it may be above the element's, which would raise the energy by as much.", "The remaining notes are on the crystal's structure and ground state.", "The ground state's bands, in r²SCAN+rVV10, touch or overlap only slightly, and that functional can close a real gap."]}, "run_times": {"this_property": ["The learned potential PET-OMat, relaxations of a supercell with a vacancy (75 atoms, 8 defect positions): 27 s on 16 vCPUs (Intel Xeon).", "r²SCAN+rVV10 relaxation in a fixed cell, 12 runs (16 k-points): from 44 s (76 atoms, 7 steps) to 4.1 min (75 atoms, 11 steps) on 16 vCPUs, summing to 28 min.", "r²SCAN+rVV10 single point, 9 runs: from 19 s (75 atoms, 16 k-points) to 3.2 min (76 atoms, 100 k-points) on 16 vCPUs, summing to 12 min.", "r²SCAN+rVV10 single point (19 atoms, 64 k-points): 26 s on 4 vCPUs (Intel Xeon).", "Together these used 11 vCPU-hours.", "Its runs, timed or not, include those on the perfect crystal, but not any shared ones behind its element's energy."]}}